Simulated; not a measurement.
{"formula": "Sc2SnO", "space_group": "Pnma", "property": "plasma frequency and Fermi velocity", "method": {"name": "r²SCAN", "program": "The DFT code and BoltzTraP2 26.3.1", "known_error": "In our tests on 28 metals, its plasma frequencies missed the measured ones by 13% in the median and were mostly too high, most of all in the magnets Fe and FeSn, at 1.7 and 2.6 times the measured."}, "notes": ["BoltzTraP2 interpolated the bands from 825 irreducible k-points. The sums over the Fermi surface are at 300 K, without spin–orbit coupling. The plasma frequency is Drude's, unscreened. All electrons are taken to have one mean free path λ, which isn't calculated. Correlations that make electrons heavier are left out.", "These are the figures of the magnetic order that is given, and can change much with that order."], "caution": "The crystal's structure or ground state is in some doubt; see the notes after the results.", "values": {"plasma_frequency_eV": 2.41, "rms_fermi_velocity_1e5_m_per_s": 3.12, "resistivity_times_mean_free_path_1e-16_ohm_m2": 32.6, "lowest_plasma_frequency_eV": 1.37, "highest_plasma_frequency_eV": 3.59, "resistivity_times_mean_free_path_along_best_axis_1e-16_ohm_m2": 18.6, "resistivity_times_mean_free_path_along_worst_axis_1e-16_ohm_m2": 61.2, "spin_polarisation_of_current_percent": -6}, "structure": {"cell": {"a": 9.743, "b": 3.442, "c": 9.284}, "sites": [["Sc", "4c", 0.0724, 0.25, 0.1949], ["Sc", "4c", 0.1241, 0.25, 0.5634], ["Sn", "4c", 0.1891, 0.25, 0.8794], ["O", "4c", 0.487, 0.25, 0.1086]], "relaxed_in": "r²SCAN", "starting_structure": "a calculated one from the Alexandria database"}, "ground_state": {"method": "r²SCAN", "program": "dft", "energy_above_hull_meV_per_atom": 95, "magnetic_order": "ferromagnetic"}, "notes_on_the_results": {"notes": ["The plasma frequency is 3.59 eV along b, 1.62 along c and 1.37 along a, with a root mean square of 2.41.", "The resistivity times λ is 18.6 × 10⁻¹⁶ Ω m² along b, 46.0 along c and 61.2 along a, with a harmonic mean of 32.6.", "The mean plasma frequency is 1.65 eV for the majority spin and 1.75 eV for the minority spin, which add in squares. In these sums the two spins have 0.23 and 0.22 states per eV and atom, with root-mean-square velocities of 2.99 and 3.25 × 10⁵ m/s. With one relaxation time, the current's spin polarisation is 6%, in favour of the minority spin.", "The remaining notes are on the crystal's structure and ground state.", "DFT often gives a metal weak moments that the real one lacks, so this one's may not be real."]}, "run_times": {"this_property": ["r²SCAN single point with band energies, 7 runs (16 atoms, 288 k-points, spin-polarised): from 58 s (bands at 56 k-points) to 2.3 min (bands at 825 k-points) on 16 vCPUs (AMD EPYC), summing to 11 min.", "BoltzTraP2, band interpolation and Boltzmann transport, 4 runs (16 atoms): from 6 s (17 bands, 126 irreducible k-points) to 14 s (17 bands, 825 irreducible k-points) on 4 vCPUs (Intel Xeon), summing to 34 s.", "Together these used 3.0 vCPU-hours."]}}